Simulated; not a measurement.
{"formula": "Cs4InSbBr12", "space_group": "P4/mmm", "property": "relaxed structure and formation energy", "method": {"name": "r²SCAN+rVV10", "program": "dft"}, "notes": ["A learned potential took the relaxation's first steps, and DFT finished it. No distortion of lower symmetry was looked for, except any that an order of spins or orbitals brings, so the crystal may be unstable against one.", "The values with spin–orbit coupling rest on a further run, with no atom moved. All the others leave it out.", "The hull is built from a list of measured and predicted phases of these elements, in the same method. Most of those were relaxed by a learned potential and then loosely by DFT, which in a few left the potential's cell as it was.", "A label such as Br1 counts that element's sites, in the structure's order.", "The formation energy is relative to bcc Cs, fcc In, rhombohedral Sb and solid Br₂.", "Our list of phases has no other structure of this formula, so none was compared."], "caution": "Some of these results are doubtful; see the notes after them.", "values": {"formation_energy_eV_per_atom": -1.389, "energy_above_hull_meV_per_atom": 0, "cohesive_energy_eV_per_atom": 2.85, "band_gap_eV": 0.34, "density_g_per_cm3": 4.61, "volume_Å3_per_atom": 34.58, "magnetic_order": "none", "formation_energy_with_spin_orbit_eV_per_atom": -1.386, "band_gap_with_spin_orbit_eV": 0.33, "dimensions_of_bonding": 3, "is_polar": false, "nearest_neighbours_Å": {"Sb–Br": 2.58, "In–Br": 2.68, "Cs–Br": 3.67}, "neighbours": {"Cs": "12 Br (4 at 3.67, 4 at 3.84 and 4 at 3.91 Å) [CsBr₁₂ cuboctahedron]", "In": "6 Br (4 at 2.68 and 2 at 2.72 Å) [InBr₆ octahedron]", "Sb": "6 Br (2 at 2.58 and 4 at 2.59 Å) [SbBr₆ octahedron]", "Br1 and Br3": "1 In at 2.68 to 2.72 Å and 4 Cs at 3.67 to 3.84 Å", "Br2 and Br4": "1 Sb at 2.58 to 2.59 Å and 4 Cs at 3.84 to 3.91 Å"}, "lowest_mixture_of_other_formulas": [{"formula": "Cs2SbBr6", "space_group": "Fm-3m", "share_of_atoms": 0.5, "formation_energy_eV_per_atom": -1.326, "structure_is_from": "the Materials Project"}, {"formula": "Cs3In2Br9", "space_group": "P6_3/mmc", "share_of_atoms": 0.389, "formation_energy_eV_per_atom": -1.537, "structure_is_from": "Alexandria"}, {"formula": "CsBr3", "space_group": "Pnma", "share_of_atoms": 0.111, "formation_energy_eV_per_atom": -1.102, "structure_is_from": "the Materials Project"}], "energy_above_that_mixture_meV_per_atom": -6}, "structure": {"cell": {"a": 7.667, "c": 10.587}, "sites": [["Cs", "4i", 0, 0.5, 0.2335], ["In", "1a", 0, 0, 0], ["Sb", "1d", 0.5, 0.5, 0.5], ["Br", "2g", 0, 0, 0.2574], ["Br", "2h", 0.5, 0.5, 0.2565], ["Br", "4j", 0.2473, 0.2473, 0], ["Br", "4k", 0.2612, 0.2612, 0.5]], "relaxed_in": "r²SCAN+rVV10", "before_relaxation": {"source": "a guess, made by putting other elements into another crystal's structure, and relaxing or resizing it with learned potentials", "space_group": "P4/mmm", "cell": {"a": 7.757, "c": 10.802}, "sites": [["Cs", "4i", 0, 0.5, 0.2278], ["In", "1a", 0, 0, 0], ["Sb", "1d", 0.5, 0.5, 0.5], ["Br", "2g", 0, 0, 0.2523], ["Br", "2h", 0.5, 0.5, 0.2623], ["Br", "4j", 0.245, 0.245, 0], ["Br", "4k", 0.2652, 0.2652, 0.5]]}}, "notes_on_the_results": {"notes": ["The relaxed crystal is itself among the listed phases, one built by analogy with a form of Cs₄InSbCl₁₂.", "No moments survive from a start with parallel spins.", "Whether the band gap is direct is left open, since the calculated cell is nearly 4 copies of a smaller one, whose bands it folds together.", "Spin–orbit coupling changes the gap by at most a third, and on average narrows the direct gaps by under a third of the least one, so the bands are taken not to be inverted by it.", "In r²SCAN+rVV10, a gap as narrow as this crystal's is often half the real one, or less."], "on_the_method": {"known_error": "On compounds with a large volume per atom in our tests, it missed measured formation enthalpies by 0.06 eV per atom and volumes by 1.7% on average. Its competing phases and elements may have used any of our builds. Put on one zero, their energies agreed within 0.13 meV per atom in nine of ten, but about one magnetic run in fifty ended in another state."}}, "run_times": {"relaxation_and_ground_state": ["The learned potential PET-MAD, first guess at the structure, which DFT may not use (18 atoms): 10 s on 4 vCPUs (AMD EPYC).", "r²SCAN+rVV10 single point, 4 runs (18 atoms): from 17 s (36 k-points, light settings) to 29 s (64 k-points) on 4 vCPUs (Intel Xeon), summing to 1.7 min.", "r²SCAN+rVV10 single point (18 atoms, 36 k-points, spin-polarised, light settings): 14 s on 16 vCPUs (Intel Xeon).", "r²SCAN+rVV10 relaxation (18 atoms, 36 k-points, 7 steps): 19 s on 16 vCPUs (Intel Xeon).", "r²SCAN+rVV10 single point with band energies (18 atoms, 36 k-points, bands at 64 k-points): 33 s on 16 vCPUs (Intel Xeon).", "r²SCAN+rVV10 single point with band energies (18 atoms, 36 k-points, bands at 6 k-points): 32 s on 4 vCPUs (Intel Xeon).", "r²SCAN+rVV10+SOC single point with band energies, 2 runs (18 atoms, 36 k-points): 12 s (bands at 10 k-points) and 24 s (with a search for the band edges over many further k-points) on 16 vCPUs.", "Together these used 37 vCPU-minutes."]}}